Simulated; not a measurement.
{"formula": "K2ThSeS2", "space_group": "C2/m", "property": "point defect", "of": {"defect": "K vacancy", "site": ["K", "2a", 0, 0, 0]}, "method": {"name": "DD-RSH-CAM supercell at one k-point, with the atoms held where r²SCAN+rVV10 left them after a search in PBEsol, and corrected for its size", "program": "VASP 6.6.1, with our DFT code for the band gap and the permittivities, and pydefect 0.10.1 for the correction"}, "notes": ["Charges from +3 to −1 were calculated, in a supercell of 48 atoms whose images lie 11.7 Å apart. There, at one mean-value k-point, away from Γ, VASP relaxed 19 defect structures with PBEsol, and then, with r²SCAN+rVV10, the best at each charge that the defect held. A relaxation stops, often at its first step in the second functional, once it is predicted to gain under 4 meV more in the first or 8 meV in the second, and that gain is counted. One that runs out of steps may have up to 50 meV left. The size correction (after Kumagai and Oba) uses a static permittivity of 7.9 to 12.6 by axis. Of three sites it is on the one that is lowest at a charge of −1, by 0.08 and 0.28 eV in PBEsol. Its other charges were started only there, and on another site its levels may differ.", "The remaining notes are on the crystal's structure and ground state.", "The gap in r²SCAN+rVV10 is typically 20 to 30% too narrow, by our tests."], "caution": "Some of these results are doubtful; see the notes after them.", "structure": {"cell": {"a": 7.461, "b": 12.997, "c": 7.827, "beta": 109.2}, "sites": [["K", "2a", 0, 0, 0], ["K", "2d", 0, 0.5, 0.5], ["K", "4g", 0, 0.3378, 0], ["Th", "4h", 0, 0.1721, 0.5], ["Se", "4i", 0.2124, 0, 0.7196], ["S", "8j", 0.2424, 0.1845, 0.291]], "relaxed_in": "r²SCAN+rVV10", "starting_structure": "a calculated one, made by putting other elements into a structure from the Materials Project or the Crystallography Open Database and relaxing it with the learned potential PET-OMat"}, "values": {"stable_charges": null, "transition_levels": null}, "ground_state": {"method": "r²SCAN+rVV10", "program": "our DFT code", "energy_above_hull_meV_per_atom": 6, "magnetic_order": "none"}, "notes_on_the_results": {"notes": ["VASP then ran DD-RSH-CAM on four of the defect's structures and on the perfect cell, with the atoms held. Those are the states that were stable in r²SCAN or might become so, and the hybrid hasn't tested any other charge. The valence-band top is the perfect cell's highest level, moved by r²SCAN's step from its k-point to the true top, and the gap of 4.5 eV is DD-RSH-CAM's by our DFT code. These values leave out spin–orbit coupling, which narrows the ground state's gap by 0.06 eV. DD-RSH-CAM's share of exact exchange falls from 100% at short range to 24% at long range, which is the inverse of the crystal's electronic permittivity, and is half way between at 0.4 Å. Where a band edge is made of f levels, DD-RSH-CAM's gap can be far too wide. In our tests of CeO₂ and ThO₂, whose f shells are empty, it is 5.0 and 7.3 eV, where HSE06 gives 3.6 and 6.1.", "Its levels in DD-RSH-CAM aren't settled, since not every run finished soundly.", "Counting from the valence-band top, the study from r²SCAN+rVV10's energies, in HSE06's gap of 3.7 eV, has (+1/0) unsettled at 0.25 eV; (0/−1) at 0.89 eV. That puts (0/−1) 2.77 eV below HSE06's conduction-band bottom. That study's energy at a charge of 0 isn't plain r²SCAN's, whose self-interaction tends to spread a carrier. The trapped hole's energy is taken from its orbital, as calculated in the same structure without that carrier.", "These further numbers aren't settled. By DD-RSH-CAM's own states, at +1, 0 and −1, the metastable (0/−1) lies 0.95 eV above the valence-band top, and (+1/−1) lies 1.25 eV above the valence-band top."], "on_the_method": {"known_error": "This sort of defect wasn't checked systematically, but donors' levels deeper than 0.1 eV were 0.4 eV from measured ones on average, and anion vacancies' 0.2 eV."}}, "run_times": {"this_property": ["Our DFT code, r²SCAN DFPT permittivity and Born charges with their ground state (12 atoms, 3×3×3 k-mesh, further k-points of its own for the field's response): 17 s on 16 vCPUs (Intel Xeon).", "Our DFT code, RPA@r²SCAN dielectric matrix at one q-point with its ground state (12 atoms, 3 k-points, 1,495 empty bands, 150 eV screening cutoff): 59 s on 16 vCPUs (Intel Xeon).", "Our DFT code, DD-RSH-CAM single point (12 atoms, 20 k-points): 2.0 min on 16 vCPUs (Intel Xeon).", "Our DFT code, DD-RSH-CAM's screened stand-in single point with band energies (12 atoms, 20 k-points, bands at 1 k-point): 3.1 min on 16 vCPUs (Intel Xeon).", "Our DFT code, r²SCAN single point, 2 runs (12 atoms): 9 s (3×3×3 k-mesh) and 28 s (108 k-points) on 4 vCPUs (Intel Xeon).", "Our DFT code, r²SCAN single point with band energies (12 atoms, 3×3×3 k-mesh, bands at 69 k-points): 14 s on 16 vCPUs (Intel Xeon).", "Our DFT code, r²SCAN single point with band energies, 2 runs (12 atoms): 16 s (3×3×3 k-mesh, bands at 10 k-points) and 23 s (4×4×4 k-mesh, bands at 4 k-points) on 4 vCPUs (Intel Xeon).", "Our DFT code, HSE06 single point with band energies (12 atoms, 20 k-points, bands at 1 k-point): 59 s on 16 vCPUs (Intel Xeon).", "Our DFT code, r²SCAN DFPT Γ-point phonons, permittivity and Born charges with their ground state (12 atoms, 3×3×3 k-mesh, further k-points of its own for the field's response): 19 s on 16 vCPUs (AMD EPYC).", "pydefect, finite-size charge corrections, 28 runs: 2 to 4 s each on 4 vCPUs, summing to 75 s.", "Its runs, timed or not, include those on the perfect crystal, and the semilocal search for the defect's structures."]}}